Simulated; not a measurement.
{"formula": "Ni2PdSe6", "space_group": "C2/m", "property": "orbital make-up of the electronic states", "method": {"name": "r²SCAN+rVV10, with Löwdin's projections of the states", "program": "our DFT code", "known_error": "In our tests on 61 crystals, our DFT code and VASP agreed within 0.05 eV on a centre and 1 point on a share nine times in ten, but another choice of orbitals often changes a share by 10 to 60% of itself, and typically moves a centre by 0.1 eV, or by 0.3 for an early metal's d and 0.7 for a metal's p."}, "notes": ["Our DFT code projects the states on free atoms' orbitals, made orthogonal by Löwdin's method, and our own script averages over energy, so counts and shares are approximate.", "A shell's centre is the mean energy of the middle 80% of its filled states, over all its element's atoms, and its marks are the means around their 10% and 90% points. Its count includes its share of the bonds, so a formally empty shell has one too.", "Energies are from the Fermi level, and states are counted down to −12 eV, or −17 for Se 4p. A shell may have gaps between its marks, so its centre is a mean and needn't be a level. Weight in a distant band can pull a mark far out, and the centre too.", "Densities of states are of both spins, and are converged to about 5%, except beside narrow peaks and in dips. Those at the Fermi level are averaged over about 0.1 eV, so beside a steep edge they take in its tail.", "The rest of the states lies in shells that aren't named, such as most elements' outer s, or in no orbital, as between the atoms. Most metals' empty p shells aren't projected on, so their neighbours' counts and shares take in part of that weight.", "These states are calculated without spin–orbit coupling, which would split Se 4p."], "caution": "The crystal's structure or ground state is in some doubt; see the notes after the results.", "values": {"filled_shells": {"Ni 3d": {"electrons_per_atom": 8.6, "centre_eV": -2.84, "lower_mark_eV": -4.5, "upper_mark_eV": -1.6}, "Pd 4d": {"electrons_per_atom": 8.8, "centre_eV": -4.03, "lower_mark_eV": -5.9, "upper_mark_eV": -2.2}, "Se 4p": {"electrons_per_atom": 4.3, "centre_eV": -3.74, "lower_mark_eV": -6.2, "upper_mark_eV": -1.1}}, "states_at_the_fermi_level_per_eV_per_atom": 0.42, "mean_states_per_eV_per_atom_in_ranges_from_the_fermi_level": {"−1.5 to 0 eV": 0.43, "−0.3 to 0 eV": 0.33, "0 to 0.3 eV": 0.52, "0 to 1.5 eV": 0.68}, "shares_at_the_fermi_level_percent": {"Se 4p": 59, "Ni 3d": 29, "Pd 4d": 6, "the rest": 6}, "states_at_the_fermi_level_per_eV_per_atom_of_its_element": {"Ni 3d": 0.54, "Pd 4d": 0.24, "Se 4p": 0.37}}, "structure": {"cell": {"a": 11.696, "b": 3.604, "c": 8.019, "beta": 95.87}, "sites": [["Ni", "4i", 0.3306, 0, 0.6622], ["Pd", "2a", 0, 0, 0], ["Se", "4i", 0.0324, 0, 0.3154], ["Se", "4i", 0.305, 0, 0.3649], ["Se", "4i", 0.3512, 0, -0.0376]], "relaxed_in": "r²SCAN+rVV10", "starting_structure": "a calculated one from the Alexandria database"}, "ground_state": {"method": "r²SCAN+rVV10", "program": "our DFT code", "energy_above_hull_meV_per_atom": 11, "magnetic_order": "none"}, "notes_on_the_results": {"notes": ["Within 1.5 eV of the Fermi level the density of states, per eV and atom and averaged over about 0.1 eV, is highest (0.91) at +1.45 eV. Within 1.5 eV of the Fermi level it is lowest (0.26) at −0.45 eV.", "The remaining notes are on the crystal's structure and ground state.", "The crystal's relaxation moved far from the starting structure."]}, "run_times": {"this_property": ["Our DFT code, r²SCAN+rVV10 single point with density of states (9 atoms, 500 k-points, 3,249-point k-mesh for the density of states): 56 s on 16 vCPUs (AMD EPYC)."]}}